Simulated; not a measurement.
{"formula": "Hf5Zr5Sn6", "space_group": "Amm2", "property": "orbital make-up of the electronic states", "method": {"name": "r²SCAN, with Löwdin's projections of the states", "program": "our DFT code", "known_error": "In our tests on 61 crystals, our DFT code and VASP agreed within 0.05 eV on a centre and 1 point on a share nine times in ten, but another choice of orbitals often changes a share by 10 to 60% of itself, and typically moves a centre by 0.1 eV, or by 0.3 for an early metal's d and 0.7 for a metal's p."}, "notes": ["Our DFT code projects the states on free atoms' orbitals, made orthogonal by Löwdin's method, and our own script averages over energy, so counts and shares are approximate.", "A shell's centre is the mean energy of the middle 80% of its filled states, over all its element's atoms, and its marks are the means around their 10% and 90% points. Its count includes its share of the bonds, so a formally empty shell has one too.", "Energies are from the Fermi level, and states are counted down to −17 eV. A shell may have gaps between its marks, so its centre is a mean and needn't be a level. Weight in a distant band can pull a mark far out, and the centre too.", "Densities of states are of both spins, and are converged to about 5%, except beside narrow peaks and in dips. Those at the Fermi level are averaged over about 0.1 eV, so beside a steep edge they take in its tail.", "The rest of the states lies in shells that aren't named, such as most elements' outer s, or in no orbital, as between the atoms. Most metals' empty p shells aren't projected on, so their neighbours' counts and shares take in part of that weight.", "These states are calculated without spin–orbit coupling, which would split Hf 5d and Sn 5p."], "values": {"filled_shells": {"Hf 5d": {"electrons_per_atom": 3.2, "centre_eV": -1.97, "lower_mark_eV": -5.8, "upper_mark_eV": -0.4}, "Zr 4d": {"electrons_per_atom": 3.0, "centre_eV": -1.74, "lower_mark_eV": -4.9, "upper_mark_eV": -0.5}, "Sn 5s": {"electrons_per_atom": 1.3, "centre_eV": -8.2, "lower_mark_eV": -9.5, "upper_mark_eV": -5.3}, "Sn 5p": {"electrons_per_atom": 3.0, "centre_eV": -2.99, "lower_mark_eV": -5.3, "upper_mark_eV": -1.4}}, "states_at_the_fermi_level_per_eV_per_atom": 0.48, "mean_states_per_eV_per_atom_in_ranges_from_the_fermi_level": {"−1.5 to 0 eV": 0.74, "−0.3 to 0 eV": 0.45, "0 to 0.3 eV": 0.55, "0 to 1.5 eV": 0.67}, "shares_at_the_fermi_level_percent": {"Hf 5d": 45, "Zr 4d": 43, "Sn 5p": 6, "the rest": 5}, "states_at_the_fermi_level_per_eV_per_atom_of_its_element": {"Hf 5d": 0.7, "Zr 4d": 0.66, "Sn 5s": 0.006, "Sn 5p": 0.077}}, "structure": {"cell": {"a": 5.752, "b": 14.627, "c": 8.48}, "sites": [["Hf", "2a", 0, 0, 0], ["Hf", "8f", 0.2499, 0.1668, 0.2509], ["Zr", "2b", 0.5, 0, 0.5008], ["Zr", "4d", 0, 0.1232, 0.6278], ["Zr", "4e", 0.5, 0.123, 0.8745], ["Sn", "2a", 0, 0, 0.3574], ["Sn", "2b", 0.5, 0, 0.1434], ["Sn", "4d", 0, 0.1959, 0.9475], ["Sn", "4e", 0.5, 0.1964, 0.5545]], "relaxed_in": "r²SCAN", "starting_structure": "a calculated one from the Alexandria database"}, "ground_state": {"method": "r²SCAN", "program": "our DFT code", "energy_above_hull_meV_per_atom": 0, "magnetic_order": "none"}, "notes_on_the_results": {"notes": ["Within 1.5 eV of the Fermi level the density of states, per eV and atom and averaged over about 0.1 eV, is highest (1.33) at +0.55 eV. It stays above half of that from +0.33 to +0.72 eV. Within 1.5 eV of the Fermi level it is lowest (0.45) at +1.00 eV."]}, "run_times": {"this_property": ["Our DFT code, r²SCAN single point with density of states (16 atoms, 150 k-points, 972-point k-mesh for the density of states): 3.1 min on 16 vCPUs (AMD EPYC)."]}}